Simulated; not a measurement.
{"formula": "BaAg2NiF6", "space_group": "P2_1/c", "property": "band gap and magnetic moments under pressure", "method": {"name": "r²SCAN+U (U = 2.4 eV on Ni), from cells of slightly less and more volume with the shape and atoms relaxed, at 0 K", "program": "dft", "known_error": "In our tests of r²SCAN on nine mostly stiff crystals without moments, the gap's dE/d ln V was on average 1.0 eV from the measured one and its dE/dP 7 meV per GPa, though a soft crystal's error per GPa can be many times that, and those tests say nothing of a magnet's slopes."}, "notes": ["The remaining notes are on the crystal's structure and ground state.", "In our tests on five chlorides and bromides, the gap in r²SCAN with a U was up to 1.5 eV too narrow. We have tested no fluoride, whose gap may be several eV too narrow.", "r²SCAN+U can choose the wrong magnetic order, or give one to a crystal that really has none."], "caution": "The crystal's structure or ground state is in some doubt; see the notes after the results.", "structure": {"cell": {"a": 5.847, "b": 6.128, "c": 10.158, "beta": 123.03}, "sites": [["Ag", "4e", 0.2766, 0.0671, 0.7528], ["Ba", "2a", 0, 0, 0], ["Ni", "2d", 0.5, 0, 0.5], ["F", "4e", 0.1511, 0.0819, 0.2907], ["F", "4e", 0.2903, 0.6601, 0.0697], ["F", "4e", 0.4413, 0.2234, 0.0861]], "relaxed_in": "r²SCAN+U (U = 2.4 eV on Ni)", "starting_structure": "a calculated one from the Alexandria database"}, "values": {"gap_slope_with_pressure_meV_per_GPa": null, "gap_slope_with_log_volume_eV": null, "least_direct_gap_slope_with_log_volume_eV": null, "log_moment_slope_with_log_volume": null, "hydrostatic_bulk_modulus_GPa": null}, "ground_state": {"method": "r²SCAN+U", "program": "dft", "energy_above_hull_meV_per_atom": 77, "band_gap_eV": 2.56, "magnetic_order": "ferromagnetic", "kind_of_order_is_decided_in_this_method": false}, "notes_on_the_results": {"notes": ["Under pressure the cell's shape doesn't follow smoothly, so the numbers that follow may be far off, and don't count as results. With 2% less and more volume (steps of 0.02 in ln V), and the shape and atoms relaxed, in the same magnetic order, the pressure changes by +1.33 and −1.25 GPa, which is a bulk modulus of 64.4 GPa. Each 1% of volume changes a by 0.48%, b by −0.01% and c by 0.36%, and the angles too. The r²SCAN+U gap changes by −12 meV when squeezed and by +14 meV when stretched, so dE/d ln V is 0.65 eV and dE/dP is −10.1 meV per GPa. The least direct gap changes by −6 meV when squeezed and by +8 meV when stretched, so its dE/d ln V is 0.35 eV and its dE/dP is −5.4 meV per GPa. The integral of the spin density's size, which is 0.21 μB per atom, changes by +0.03% when squeezed and by −0.03% when stretched, so d ln m/d ln V is −0.01. The net moment doesn't change.", "The remaining notes are on the crystal's structure and ground state.", "The magnetic order is undecided, since the lowest states are too close to rank with confidence."]}, "run_times": {"this_property": ["r²SCAN+U relaxation in a fixed cell, 9 runs (20 atoms, 126 k-points, spin-polarised): from 33 s (2 steps) to 89 s (3 steps) on 16 vCPUs, summing to 7.3 min.", "r²SCAN+U single point with band energies, 3 runs (20 atoms, 126 k-points, spin-polarised): from 23 s (bands at 50 k-points) to 55 s (bands at 81 k-points) on 16 vCPUs, summing to 1.8 min.", "Together these used 2.4 vCPU-hours."]}}